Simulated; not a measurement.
{"formula": "AsTeSe2", "space_group": "P1", "property": "surface energy and band edges", "of": {"face": "(1 -1 0)", "terminations": ["Se, with TeSe at 0.97 Å beneath it as cut", "Te, with As at 0.42 Å beneath it as cut"]}, "method": {"name": "r²SCAN+rVV10 on a slab", "program": "dft"}, "notes": ["The cut breaks no bond between nearest neighbours.", "The slab's two sides differ, so its energy and stress are their means, and any pair of numbers is in the order of the terminations.", "The slab is bare and stoichiometric. A learned potential (PET-OMat) chose its cut.", "The values leave out spin–orbit coupling.", "The remaining notes are on the crystal's structure and ground state.", "Without spin–orbit coupling, a narrow gap in r²SCAN+rVV10 of a compound of Sb, Te, Hg or Tl can be too wide as well as too narrow."], "caution": "Some of these results are doubtful; see the notes after them.", "structure": {"cell": {"a": 4.731, "b": 6.494, "c": 9.32, "alpha": 83.84, "beta": 103.87, "gamma": 113.53}, "sites": [["As", "1a", 0, 0, 0], ["As", "1a", 0.3457, 0.4919, 0.7896], ["Te", "1a", 0.1882, 0.0903, 0.4046], ["Te", "1a", 0.127, 0.4928, 0.3755], ["Se", "1a", -0.1098, 0.4771, 0.5986], ["Se", "1a", 0.0659, 0.3917, -0.0098], ["Se", "1a", 0.5315, 0.8936, 0.8015], ["Se", "1a", 0.7211, 0.8827, 0.1993]], "relaxed_in": "r²SCAN+rVV10", "starting_structure": "a calculated one from the Alexandria database", "slab": {"atoms": 40, "thickness_A": 21.7, "surface_cell": {"a": 6.33, "b": 9.32, "gamma": 94.0}}}, "values": {"mean_surface_energy_J_per_m2": null, "ionisation_energy_eV": null, "electron_affinity_eV": null}, "ground_state": {"method": "r²SCAN+rVV10", "program": "dft", "energy_above_hull_meV_per_atom": 67, "magnetic_order": "none"}, "notes_on_the_results": {"notes": ["As cut, the slab seems to have an electric field inside, from a polar cut or from charge that passes between its sides, and it wasn't relaxed. Another termination of this face needn't have one. Such a field tilts a slab's levels, and makes its energy depend on its thickness. So its figures are unreliable, and none is given as a value.", "The remaining notes are on the crystal's structure and ground state.", "The crystal's relaxation moved far from the starting structure."], "on_the_method": {"known_error": "None applies, since it gives no value."}}, "run_times": {"this_property": ["The learned potential PET-OMat, first guess at the structure, which DFT may not use (8 atoms): 11 s on 4 vCPUs (AMD EPYC).", "The learned potential PET-OMat, screening and relaxations of candidate slabs, 2 runs (at most 128 atoms): 2.0 min (1 face) and 5.8 min (14 faces) on 16 vCPUs (AMD EPYC).", "r²SCAN+rVV10 single point, 14 runs: from 9 s (16 atoms, 30 k-points) to 7.3 min (80 atoms, 30 k-points, cell with vacuum) on 16 vCPUs, summing to 31 min.", "r²SCAN+rVV10 single point (8 atoms, 72 k-points): 32 s on 4 vCPUs (Intel Xeon).", "r²SCAN+rVV10 relaxation in a fixed cell, 4 runs (cell with vacuum): from 98 s (48 atoms, 4 k-points, 18 steps) to 5.4 min (80 atoms, 12 k-points, 10 steps) on 16 vCPUs (AMD EPYC), summing to 14 min.", "r²SCAN+rVV10 single point with band energies (80 atoms, 30 k-points, bands at 14 k-points, cell with vacuum): 5.2 min on 16 vCPUs (AMD EPYC).", "r²SCAN+rVV10 single point with band energies, 2 runs (8 atoms, bands at 1 k-point): 19 s (32 k-points) and 35 s (80 k-points) on 4 vCPUs (Intel Xeon).", "HSE06 single point with band energies (8 atoms, 80 k-points, bands at 6 k-points): 43 s on 32 vCPUs (AMD EPYC).", "HSE06 single point (48 atoms, 6 k-points, cell with vacuum): 18 min on 16 vCPUs (Intel Xeon).", "Together these used 21 vCPU-hours.", "These runs were for 3 cuts of its faces together."]}}